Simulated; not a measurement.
{"formula": "NaCd2GaS4", "space_group": "I-42m", "property": "refractive index and optical absorption", "method": {"name": "r²SCAN by independent particles, moved to HSE06's gap, without excitons, local fields, phonons or spin–orbit coupling", "program": "dft", "known_error": "In our tests on 54 crystals with direct gaps over 1.2 eV, it missed the refractive index measured below the gap by 3% on average, while Abbe numbers were about a quarter too high, and absorption near the edge was often only half the measured."}, "notes": ["The onsets share the error of HSE06's gap. In our tests on 150 semiconductors to which it gave 1 to 4 eV, HSE06 missed the measured gap by 0.3 eV on average, and was up to about 1 eV too narrow in ionic ones.", "The remaining notes are on the crystal's structure and ground state.", "The gap in r²SCAN is typically 20 to 30% too narrow, by our tests."], "values": {"refractive_index_at_long_wavelengths": 2.18, "electronic_permittivity": 4.77, "refractive_index_at_589_nm": 2.3, "refractive_index_at_589_nm_by_polarisation": {"across c": 2.3, "along c": 2.28}, "birefringence_at_long_wavelengths": 0.028, "birefringence_at_589_nm": 0.021, "abbe_number": 13, "onset_of_direct_absorption_at_1_per_μm_eV": 2.88, "onset_above_band_gap_eV": 0.12, "onset_of_direct_absorption_at_10_per_μm_eV": 3.92, "direct_absorption_at_589_nm_per_μm": 0, "efficiency_of_an_ideal_solar_cell_0.5_μm_thick_by_direct_absorption_percent": 6.1}, "structure": {"cell": {"a": 6.087, "c": 10.449}, "sites": [["Na", "2a", 0, 0, 0], ["Cd", "4d", 0, 0.5, 0.25], ["Ga", "2b", 0, 0, 0.5], ["S", "8i", 0.2201, 0.2201, 0.3792]], "relaxed_in": "r²SCAN", "starting_structure": "a calculated one from the Alexandria database"}, "ground_state": {"method": "r²SCAN", "program": "dft", "energy_above_hull_meV_per_atom": 10, "magnetic_order": "none"}, "notes_on_the_results": {"notes": ["Every transition is moved up by 0.56 eV, which makes the least direct gap 2.77 eV, as in HSE06. That is also its band gap.", "The transition across r²SCAN's least direct gap, at Γ, is allowed: its Kane energy 2|p|²/m is 2.88 eV, as a mean over polarisations (0.00 across c and 8.6 along c).", "Some polarisation reaches 1 per μm at 2.79 eV, and at 3.01 eV all of them do, a spread of 0.22 eV. By axis, it is first reached at 3.01 eV across c and 2.79 eV along c.", "Up to 10 eV, the mean ε₂, smoothed by 0.1 eV, has peaks of 5.8 at 5.3 eV, 6.7 at 6.5 eV and 7.4 at 8.2 eV.", "Sunlight (AM1.5G) offers 3.4 mA/cm² above the band gap of 2.77 eV, of which a film 500 nm thick on a mirror, with no reflection at its front, absorbs 2.7. With only the radiative loss of a perfect absorber with that gap, a film's efficiency would be 6.1%."]}, "run_times": {"this_property": ["HSE06 single point with band energies (8 atoms, 75 k-points, bands at 3 k-points): 23 s on 16 vCPUs (Intel Xeon).", "r²SCAN single point with independent-particle optics (8 atoms, 5×5×5 k-mesh, 80 bands, k·p interpolation between the k-points): 39 s on 4 vCPUs (Intel Xeon).", "r²SCAN single point with independent-particle optics (8 atoms, 5×5×5 k-mesh, 1 k-point for the optics, 15 empty bands): 28 s on 4 vCPUs (Intel Xeon).", "Together these used 11 vCPU-minutes."]}}